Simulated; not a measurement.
{"formula": "Mn3AsN", "space_group": "I4/mcm", "property": "Bader charges", "method": {"name": "r²SCAN, with Bader's analysis of the density", "program": "our DFT code", "known_error": "In our tests on over 100 crystals, our DFT code's and VASP's mean charges of an element differed by 0.01 e in the median, and by about 0.3 e at most, in perchlorates, where our DFT code's match a calculation with all the electrons."}, "notes": ["Sites are numbered by element in the order of the structure's list, and are given only where an element's atoms differ by 0.05 e or more.", "A Bader charge is not an oxidation state: in a salt it's usually smaller, and in an alloy it also counts how the atoms share the space.", "Our own script averages the atoms' charges, and gives any maximum of the density on a bond between two like atoms of a non-metal or metalloid to those atoms.", "Electrons between the atoms, as in an electride, count as an atom's unless the density has a maximum there.", "The remaining notes are on the crystal's structure and ground state.", "r²SCAN can give a metal moments that are too large, or that the real one lacks, and can choose the wrong order.", "r²SCAN's large moments on Mn made several metals' volumes over 5% too large in our tests."], "caution": "The crystal's structure or ground state is in some doubt; see the notes after the results.", "structure": {"cell": {"a": 5.739, "c": 8.324}, "sites": [["Mn", "4a", 0, 0, 0.25], ["Mn", "8h", 0.191, 0.691, 0], ["As", "4b", 0, 0.5, 0.25], ["N", "4c", 0, 0, 0]], "relaxed_in": "r²SCAN", "starting_structure": "a calculated one from the Alexandria database"}, "values": {"mean_charges_e": {"Mn": 1.01, "As": -1.31, "N": -1.73}, "charges_of_unlike_sites_e": {"Mn1": 1.05, "Mn2": 0.99}, "mean_basin_volumes_Å3": {"Mn": 11.2, "As": 23.4, "N": 11.4}}, "ground_state": {"method": "r²SCAN", "program": "our DFT code", "energy_above_hull_meV_per_atom": 29, "magnetic_order": "antiferromagnetic"}, "notes_on_the_results": {"notes": ["The remaining notes are on the crystal's structure and ground state.", "In its magnetic order, a distortion strains the crystal by up to 1.4% and shifts atoms by up to 0.06 Å, which is averaged out in the structure that is given.", "The ground state's bands, in r²SCAN, touch or overlap only slightly, and that functional can close a real gap."]}, "run_times": {"this_property": ["Our DFT code, r²SCAN single point with Bader charges (20 atoms, 360 k-points, spin-polarised): 96 s on 16 vCPUs (AMD EPYC)."]}}